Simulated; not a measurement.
{"formula": "Rh5SnP", "space_group": "P4/mmm", "property": "orbital make-up of the electronic states", "method": {"name": "r²SCAN, with Löwdin's projections of the states", "program": "our DFT code", "known_error": "In our tests on 61 crystals, our DFT code and VASP agreed within 0.05 eV on a centre and 1 point on a share nine times in ten, but another choice of orbitals often changes a share by 10 to 60% of itself, and typically moves a centre by 0.1 eV, or by 0.3 for an early metal's d and 0.7 for a metal's p."}, "notes": ["Our DFT code projects the states on free atoms' orbitals, made orthogonal by Löwdin's method, and our own script averages over energy, so counts and shares are approximate.", "A shell's centre is the mean energy of the middle 80% of its filled states, over all its element's atoms, and its marks are the means around their 10% and 90% points. Its count includes its share of the bonds, so a formally empty shell has one too.", "Energies are from the Fermi level, and states are counted down to −12 eV, or −17 for Sn 5s, Sn 5p and P 3p. A shell may have gaps between its marks, so its centre is a mean and needn't be a level. Weight in a distant band can pull a mark far out, and the centre too.", "Densities of states are of both spins, and are converged to about 5%, except beside narrow peaks and in dips. Those at the Fermi level are averaged over about 0.1 eV, so beside a steep edge they take in its tail.", "The rest of the states lies in shells that aren't named, such as most elements' outer s, or in no orbital, as between the atoms. Most metals' empty p shells aren't projected on, so their neighbours' counts and shares take in part of that weight.", "These states are calculated without spin–orbit coupling, which would split Sn 5p."], "values": {"filled_shells": {"Rh 4d": {"electrons_per_atom": 8.3, "centre_eV": -2.63, "lower_mark_eV": -5.2, "upper_mark_eV": -0.7}, "Sn 5s": {"electrons_per_atom": 1.3, "centre_eV": -8.62, "lower_mark_eV": -9.7, "upper_mark_eV": -3.2}, "Sn 5p": {"electrons_per_atom": 2.6, "centre_eV": -4.3, "lower_mark_eV": -6.1, "upper_mark_eV": -1.7}, "P 3p": {"electrons_per_atom": 3.4, "centre_eV": -5.48, "lower_mark_eV": -6.8, "upper_mark_eV": -1.5}}, "states_at_the_fermi_level_per_eV_per_atom": 0.72, "mean_states_per_eV_per_atom_in_ranges_from_the_fermi_level": {"−1.5 to 0 eV": 1.27, "−0.3 to 0 eV": 0.6, "0 to 0.3 eV": 0.91, "0 to 1.5 eV": 0.43}, "shares_at_the_fermi_level_percent": {"Rh 4d": 85, "P 3p": 5, "Sn 5p": 3, "Sn 5s": 1, "the rest": 7}, "states_at_the_fermi_level_per_eV_per_atom_of_its_element": {"Rh 4d": 0.86, "Sn 5s": 0.054, "Sn 5p": 0.15, "P 3p": 0.24}}, "structure": {"cell": {"a": 3.935, "c": 6.621}, "sites": [["Rh", "1a", 0, 0, 0], ["Rh", "4i", 0, 0.5, 0.2978], ["Sn", "1c", 0.5, 0.5, 0], ["P", "1b", 0, 0, 0.5]], "relaxed_in": "r²SCAN", "starting_structure": "a calculated one from the Alexandria database"}, "ground_state": {"method": "r²SCAN", "program": "our DFT code", "energy_above_hull_meV_per_atom": 67, "magnetic_order": "none"}, "notes_on_the_results": {"notes": ["Within 1.5 eV of the Fermi level the density of states, per eV and atom and averaged over about 0.1 eV, is highest (1.70) at −1.15 eV. Within 1.5 eV of the Fermi level it is lowest (0.11) at +1.00 eV."]}, "run_times": {"this_property": ["Our DFT code, r²SCAN single point with density of states (7 atoms, 486 k-points, 2,890-point k-mesh for the density of states): 39 s on 4 vCPUs (AMD EPYC)."]}}